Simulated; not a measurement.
{"formula": "Ta4NiP", "space_group": "P4/mcc", "property": "surface energy and work function", "of": {"face": "(1 0 1)", "termination": "2 Ta, with NiP at 0.34 Å beneath it as cut"}, "method": {"name": "r²SCAN on a slab", "program": "dft", "known_error": "In our r²SCAN tests, work functions were 0.2 eV too low on average and up to 0.7 (37 faces of 16 crystals), and five elements' mean surface energies within 21% of measurement; compounds' are untested."}, "notes": ["The slab has no spin, so any moment that Ni would take up at the face is left out.", "The surface stress is rough: in our test on one face of a metal, it went from 0.8 to 1.9 N/m with the mesh and the thickness.", "The slab is bare and stoichiometric. A learned potential (PET-OMat) chose its cut and starting positions, from which r²SCAN relaxed it. A reconstruction may have been missed, and no other thickness was tried.", "The values leave out spin–orbit coupling.", "The remaining notes are on the crystal's structure and ground state.", "A real form can lie above another if it is made at high pressure or temperature. DFT can also misrank two forms, as r²SCAN puts rutile above anatase, and hcp Co above bcc."], "caution": "The crystal's structure or ground state is in some doubt; see the notes after the results.", "structure": {"cell": {"a": 6.13, "c": 4.923}, "sites": [["Ta", "8m", 0.1612, 0.3365, 0], ["Ni", "2a", 0, 0, 0.25], ["P", "2c", 0.5, 0.5, 0.25]], "relaxed_in": "r²SCAN", "starting_structure": "a calculated one from the Materials Project", "slab": {"atoms": 36, "thickness_A": 11.5, "surface_cell": {"a": 6.13, "b": 7.86, "gamma": 90.0}}}, "values": {"surface_energy_J_per_m2": 2.66, "work_function_eV": 4.19, "tensile_surface_stress_averaged_over_directions_N_per_m": 3.2, "outer_atoms_move_out_from_slab_middle_A": {"Ta": -0.2}}, "ground_state": {"method": "r²SCAN", "program": "dft", "energy_above_hull_meV_per_atom": 129, "magnetic_order": "none"}, "notes_on_the_results": {"notes": ["The cut breaks 37.4 Ta–Ta (2.81 to 3.26 Å), 8.3 Ta–Ni (2.60 Å), 8.3 Ta–P (2.61 Å), 2.1 Ni–Ni (2.46 Å) and 2.1 P–P (2.46 Å) bonds per nm², for the two new faces together.", "The remaining notes are on the crystal's structure and ground state.", "The crystal lies 129 meV per atom above another structure of this formula, one from our own calculations in space group P4/nbm."]}, "run_times": {"this_property": ["The learned potential PET-OMat, first guess at the structure, which DFT may not use (12 atoms): 9 s on 4 vCPUs (Intel Xeon).", "The learned potential PET-OMat, screening and relaxations of candidate slabs, 3 runs (at most 112 atoms): from 34 s (1 face) to 3.8 min (13 faces) on 16 vCPUs (AMD EPYC), summing to 5.3 min.", "r²SCAN relaxation in a fixed cell, 5 runs (cell with vacuum): from 34 s (24 atoms, 48 k-points, 6 steps) to 2.5 min (72 atoms, 25 k-points, 7 steps) on 16 vCPUs (AMD EPYC), summing to 5.5 min.", "r²SCAN single point, 9 runs: from 9 s (12 atoms, 1,134 k-points) to 1.8 min (72 atoms, 49 k-points, cell with vacuum) on 16 vCPUs (AMD EPYC), summing to 6.2 min.", "Together these used 4.5 vCPU-hours.", "These runs were for 5 cuts of its faces together."]}}